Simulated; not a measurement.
{"material": "Ta₂B on Ge(001)", "family": "metallic compounds on silicon and germanium", "design": {"semiconductor": "Ge", "face": "(001)", "contact": "Ta2B"}, "name": "Ta₂B on Ge(001)", "semiconductor": "Ge", "semiconductor_face": "(001)", "contact": "Ta2B", "contact_structure": "relaxed from COD 1511330", "contact_space_group": "I4/mcm", "spin": "none, so any magnetic order is left out", "terminating_element": null, "segregated_element": null, "method": "Periodic cells of alternating semiconductor and contact, each with two interfaces and its own orientation of the contact, which takes the strain. The learned potential PET-MAD chose each cell's endings and arrangement. Our DFT code then relaxed all but the semiconductor's middle in r²SCAN (PAW, 480 eV). A barrier joins r²SCAN's Fermi level to the bulk's HSE06 band edges through the electrostatic potential in that middle, with spin–orbit coupling in the valence edge. It and the interface energy are means of the cell's two interfaces. The interface energy is against the bulk semiconductor and the strained contact, whose strain energy is the learned potential's, at the chemical potentials given, which are in the middle of any range that is left free, and against the pure element for any added atoms. That with no reservoir has each cell at the potentials that favour it least, of those that the two crystals allow. A relaxation has settled once its forces are under 0.12 eV/Å and the next step promises under 0.03 eV, or once they are under 0.35 eV/Å and two steps have gained under 0.03 eV.", "check_against_measurements": {"summary": "This method failed its comparison with measurements on such contacts. Against published barriers of 12 compound contacts on Si and Ge, half of them sputtered nitrides and most with one reading, it was 0.30 eV off (root mean square). The difference between two contacts was 0.36 eV off, which is worse than the 0.26 eV of predicting none, and had the right sign in only 7 of 18 pairs that differ by 0.2 eV or more. Three of the nitrides, including the worst miss, had an amorphous layer at the interface, which the calculation lacks, but it fails without them too. SiGe and interface energies are unchecked. So these values are this method's, and aren't known to be a real contact's.", "properties": {}}, "known_limit": "In the comparison with measurements, six of the seven contacts on Ge whose electron barriers were calculated under 0.35 eV measure 0.49 to 0.60 eV. So a low calculated electron barrier on Ge, or a high one for holes, is probably not a real contact's.", "notes": ["every interface is clean and at 0 K; the search lets the outer 3 to 4 Å of each crystal mix, which for a reactive metal can take up most or all of the contact, as that may be only 11 Å thick", "the search is short and can miss the lowest arrangement, and the barriers have no image lowering or band bending", "the k-mesh is shifted to leave out the zone's centre, so states at a band's very edge aren't sampled; a negative barrier means that the Fermi level lies in the band, and its size is rough", "VASP supplied the band edges' small steps from the k-mesh to the true extrema, and the spin–orbit shift"], "caution": "Some of these results are doubtful; see the notes after them.", "electron_barrier_eV": 0.65, "hole_barrier_eV": 0.0, "hse06_band_gap_eV": 0.65, "interface_energy_J_per_m2": 1.35, "interface_energy_with_no_reservoir_J_per_m2": 1.65, "values_are": "means over the cells", "cells_without_a_result": 0, "barrier_standard_error_eV": 0.08, "barrier_standard_error_is": "from the 0.14 eV by which such a contact's cells usually scatter", "chemical_potentials_against_the_elements_eV": {"Ge": 0.0, "Ta": -0.44, "B": -0.88}, "cells": [{"contact_face": "(110)", "contact_strains_percent": [-1.0, -1.9], "area_angstrom2": 96.6, "formula": "B30Ge97Ta67", "electron_barrier_eV": 0.59, "hole_barrier_eV": 0.06, "interface_energy_J_per_m2": 1.38, "rough_electron_barriers_at_the_semiconductors_upper_and_lower_faces_from_the_field_in_its_middle_eV": [0.52, 0.67], "k_mesh": [4, 2, 1], "largest_force_eV_per_angstrom": 0.105, "relaxation_settled": true, "thickest_mixed_layer_angstrom": 0.5, "contact_atoms": 97, "contact_atoms_over_3.6_angstrom_from_the_semiconductors": 64, "structure_from_the_learned_potential": {"lattice_angstrom": [[-8.027, 0.0, 0.0], [-4.013, -12.04, 0.0], [-3.959, -4.589, 36.248]], "species": ["Ta", "Ta", "Ta", "Ta", "Ta", "B", "B", "B", "B", "B", "B", "B", "B", "B", "B", "Ta", "Ta", "Ta", "Ta", "Ta", "Ge", "Ge", "Ta", "Ta", "Ta", "Ta", "Ta", "Ta", "Ta", "Ta", "Ge", "Ge", "Ge", "Ge", "Ge", "Ge", "Ge", "Ge", "Ge", "Ge", "Ge", "Ge", "Ge", "Ge", "Ge", "Ge", "Ge", "Ge", "Ge", "Ge", "Ge", "Ge", "Ge", "Ge", "Ge", "Ge", "Ge", "Ge", "Ge", "Ge", "Ge", "Ge", "Ge", "Ge", "Ge", "Ge", "Ge", "Ge", "Ge", "Ge", "Ge", "Ge", "Ge", "Ge", "Ge", "Ge", "Ge", "Ge", "Ge", "Ge", "Ge", "Ge", "Ge", "Ge", "Ge", "Ge", "Ge", "Ge", "Ge", "Ge", "Ge", "Ge", "Ge", "Ge", "Ge", "Ge", "Ge", "Ge", "Ge", "Ge", "Ge", "Ge", "Ge", "Ge", "Ge", "Ge", "Ge", "Ge", "Ge", "Ge", "Ge", "Ge", "Ge", "Ge", "Ge", "Ge", "Ge", "Ge", "Ge", "Ge", "Ge", "Ge", "Ge", "Ge", "Ge", "Ta", "Ta", "Ta", "Ta", "Ta", "Ta", "Ta", "Ta", "Ta", "Ta", "Ta", "Ta", "Ta", "Ta", "B", "B", "B", "B", "B", "B", "B", "B", "B", "B", "Ta", "Ta", "Ta", "Ta", "Ta", "Ta", "Ta", "Ta", "Ta", "Ta", "Ta", "Ta", "Ta", "Ta", "Ta", "Ta", "Ta", "Ta", "Ta", "Ta", "B", "B", "B", "B", "B", "B", "B", "B", "B", "B", "Ta", "Ta", "Ta", "Ta", "Ta", "Ta", "Ta", "Ta", "Ta", "Ta", "Ta", "Ta", "Ta", "Ta", "Ta"], "cartesian_positions_angstrom": [[-8.173, -11.69, -15.433], [-4.162, -4.431, -15.432], [-8.231, -2.041, -15.35], [-8.235, -6.857, -15.329], [-4.222, -9.264, -15.329], [-6.15, -2.962, -14.778], [-6.149, -1.119, -14.778], [-6.15, -5.92, -14.758], [-10.164, -10.204, -14.755], [-2.125, -5.405, -14.653], [-6.139, -10.718, -14.652], [-6.143, -7.798, -14.646], [-10.157, -8.326, -14.646], [-2.13, -0.613, -14.64], [-2.133, -3.472, -14.636], [-4.041, -6.84, -13.955], [-8.056, -9.284, -13.949], [-4.045, -11.69, -13.935], [-8.061, -4.433, -13.93], [-4.055, -2.039, -13.927], [-5.505, -4.39, -13.104], [-9.514, -11.713, -13.102], [-9.49, -6.854, -12.722], [-5.483, -9.272, -12.712], [-1.464, -2.045, -12.649], [-6.938, -11.655, -12.654], [-2.929, -4.48, -12.65], [-6.738, -2.031, -12.623], [-6.726, -6.72, -12.572], [-10.746, -9.391, -12.571], [-4.04, -7.17, -11.328], [-8.044, -8.932, -11.313], [-4.322, -11.625, -11.302], [-8.332, -4.502, -11.292], [-3.885, -2.07, -11.273], [-2.103, -5.934, -10.064], [-6.073, -10.086, -10.06], [-5.993, -6.184, -10.025], [-10.01, -9.88, -10.021], [-6.052, -2.015, -10.022], [-1.799, -1.996, -9.941], [-5.981, -4.074, -8.628], [-9.984, -11.988, -8.628], [-10.026, -7.945, -8.509], [-2.06, 0.001, -8.516], [-2.06, -3.992, -8.501], [-6.015, -8.089, -8.485], [-12.014, -12.004, -7.174], [-8.002, -4.049, -7.165], [-4.003, -8.027, -7.082], [-8.064, -12.037, -7.092], [-4.058, -4.012, -7.089], [-8.026, -8.015, -7.081], [-8.017, -6.008, -5.674], [-8.015, -2.003, -5.735], [-4.02, -6.015, -5.671], [-4.021, -2.004, -5.672], [-8.035, -10.033, -5.673], [-4.0, -10.042, -5.68], [-6.02, -10.033, -4.257], [-6.02, -6.02, -4.257], [-10.033, -10.033, -4.257], [-2.007, -6.02, -4.257], [-2.007, -2.007, -4.257], [-6.02, -2.007, -4.257], [-6.02, -8.027, -2.838], [-6.02, -4.013, -2.838], [-10.033, -8.027, -2.838], [-2.007, -4.013, -2.838], [-2.007, 0.0, -2.838], [-6.02, 0.0, -2.838], [-4.013, -12.04, -1.419], [-4.013, -8.027, -1.419], [-8.027, -12.04, -1.419], [-8.027, -8.027, -1.419], [-8.027, -4.013, -1.419], [-4.013, -4.013, -1.419], [-4.013, -10.033, 0.0], [-4.013, -6.02, 0.0], [-8.027, -10.033, 0.0], [-8.027, -6.02, 0.0], [-8.027, -2.007, 0.0], [-4.013, -2.007, 0.0], [-6.02, -2.007, 1.419], [-10.033, -10.033, 1.419], [-2.007, -2.007, 1.419], [-6.02, -10.033, 1.419], [-6.02, -6.02, 1.419], [-2.007, -6.02, 1.419], [-6.02, 0.0, 2.838], [-10.033, -8.027, 2.838], [-2.007, 0.0, 2.838], [-6.02, -8.027, 2.838], [-6.02, -4.013, 2.838], [-2.007, -4.013, 2.838], [-4.013, -4.013, 4.257], [-8.027, -12.04, 4.257], [-8.027, -4.013, 4.257], [-4.013, -12.04, 4.257], [-4.013, -8.027, 4.257], [-8.027, -8.027, 4.257], [-4.002, -1.994, 5.724], [-8.042, -10.042, 5.664], [-7.994, -2.005, 5.684], [-4.01, -10.018, 5.702], [-4.023, -6.044, 5.716], [-8.055, -6.021, 5.629], [-6.109, -6.049, 7.073], [-6.057, -10.065, 7.092], [-9.986, -6.031, 7.123], [-1.956, -1.944, 7.121], [-10.012, -10.059, 7.129], [-6.02, -2.004, 7.184], [-1.972, -3.977, 8.553], [-6.43, -8.083, 8.555], [-5.982, -4.082, 8.589], [-6.078, -12.01, 8.628], [-9.811, -8.076, 8.635], [-9.986, -12.048, 8.687], [-4.162, -7.748, 9.478], [-3.925, -5.384, 9.664], [-4.233, -1.803, 9.99], [-4.017, -11.389, 9.982], [-7.998, -4.416, 9.998], [-8.033, -9.432, 10.035], [-6.73, -6.669, 11.172], [-10.691, -9.087, 11.211], [-6.589, -11.738, 11.261], [-2.515, -3.884, 11.27], [-7.005, -1.815, 11.314], [-9.407, -6.578, 11.328], [-9.392, -11.549, 11.341], [-5.415, -4.1, 11.364], [-5.428, -9.166, 11.387], [-3.987, -6.612, 12.359], [-7.981, -9.057, 12.579], [-3.97, -11.451, 12.604], [-7.983, -4.225, 12.606], [-3.961, -1.809, 12.635], [-6.056, -5.676, 13.22], [-6.05, -7.592, 13.231], [-10.079, -8.07, 13.248], [-2.07, -5.17, 13.274], [-6.091, -0.865, 13.288], [-6.093, -2.76, 13.297], [-10.076, -10.016, 13.283], [-6.079, -10.521, 13.32], [-2.072, -0.334, 13.426], [-2.069, -3.293, 13.43], [-4.142, -9.021, 13.941], [-8.152, -6.628, 13.935], [-4.158, -4.252, 13.953], [-8.198, -1.813, 13.96], [-8.172, -11.445, 13.994], [-6.73, -9.03, 15.324], [-10.752, -11.447, 15.338], [-2.73, -1.816, 15.362], [-6.733, -4.221, 15.325], [-2.727, -6.637, 15.287], [-5.386, -6.629, 15.35], [-9.408, -9.032, 15.379], [-5.392, -11.43, 15.444], [-5.403, -1.815, 15.408], [-9.411, -4.246, 15.425], [-4.067, -9.035, 16.734], [-8.085, -11.447, 16.752], [-8.09, -1.81, 16.735], [-4.072, -4.225, 16.738], [-8.078, -6.632, 16.722], [-6.077, -7.82, 17.418], [-10.1, -10.229, 17.43], [-2.075, -0.609, 17.45], [-6.085, -3.006, 17.435], [-2.081, -5.452, 17.421], [-6.085, -10.227, 17.445], [-6.091, -0.628, 17.438], [-2.077, -3.019, 17.445], [-6.079, -5.453, 17.419], [-10.103, -7.826, 17.411], [-8.083, -9.03, 18.094], [-4.066, -11.443, 18.134], [-4.071, -1.816, 18.136], [-8.081, -4.229, 18.095], [-4.07, -6.633, 18.114], [-6.736, -11.439, 19.544], [-6.738, -1.819, 19.543], [-2.722, -4.221, 19.543], [-6.732, -6.63, 19.538], [-10.747, -9.038, 19.539], [-5.396, -9.03, 19.479], [-9.41, -11.452, 19.459], [-1.382, -1.806, 19.464], [-5.398, -4.227, 19.475], [-9.407, -6.63, 19.43]]}, "structure_relaxed_in_r2scan": {"lattice_angstrom": [[-8.027, 0.0, 0.0], [-4.013, -12.04, 0.0], [-3.973, -4.552, 36.261]], "species": ["Ta", "Ta", "Ta", "Ta", "Ta", "B", "B", "B", "B", "B", "B", "B", "B", "B", "B", "Ta", "Ta", "Ta", "Ta", "Ta", "Ge", "Ge", "Ta", "Ta", "Ta", "Ta", "Ta", "Ta", "Ta", "Ta", "Ge", "Ge", "Ge", "Ge", "Ge", "Ge", "Ge", "Ge", "Ge", "Ge", "Ge", "Ge", "Ge", "Ge", "Ge", "Ge", "Ge", "Ge", "Ge", "Ge", "Ge", "Ge", "Ge", "Ge", "Ge", "Ge", "Ge", "Ge", "Ge", "Ge", "Ge", "Ge", "Ge", "Ge", "Ge", "Ge", "Ge", "Ge", "Ge", "Ge", "Ge", "Ge", "Ge", "Ge", "Ge", "Ge", "Ge", "Ge", "Ge", "Ge", "Ge", "Ge", "Ge", "Ge", "Ge", "Ge", "Ge", "Ge", "Ge", "Ge", "Ge", "Ge", "Ge", "Ge", "Ge", "Ge", "Ge", "Ge", "Ge", "Ge", "Ge", "Ge", "Ge", "Ge", "Ge", "Ge", "Ge", "Ge", "Ge", "Ge", "Ge", "Ge", "Ge", "Ge", "Ge", "Ge", "Ge", "Ge", "Ge", "Ge", "Ge", "Ge", "Ge", "Ge", "Ge", "Ta", "Ta", "Ta", "Ta", "Ta", "Ta", "Ta", "Ta", "Ta", "Ta", "Ta", "Ta", "Ta", "Ta", "B", "B", "B", "B", "B", "B", "B", "B", "B", "B", "Ta", "Ta", "Ta", "Ta", "Ta", "Ta", "Ta", "Ta", "Ta", "Ta", "Ta", "Ta", "Ta", "Ta", "Ta", "Ta", "Ta", "Ta", "Ta", "Ta", "B", "B", "B", "B", "B", "B", "B", "B", "B", "B", "Ta", "Ta", "Ta", "Ta", "Ta", "Ta", "Ta", "Ta", "Ta", "Ta", "Ta", "Ta", "Ta", "Ta", "Ta"], "cartesian_positions_angstrom": [[-8.12, -11.685, -15.446], [-4.106, -4.425, -15.443], [-8.173, -2.036, -15.378], [-8.179, -6.847, -15.34], [-4.166, -9.264, -15.342], [-6.122, -2.994, -14.797], [-6.121, -1.081, -14.798], [-6.122, -5.867, -14.77], [-10.135, -10.248, -14.77], [-2.079, -5.431, -14.656], [-6.094, -10.686, -14.657], [-6.105, -7.852, -14.669], [-10.119, -8.256, -14.673], [-2.082, -0.652, -14.649], [-2.082, -3.424, -14.65], [-4.013, -6.825, -14.004], [-8.03, -9.285, -14.002], [-4.014, -11.689, -13.951], [-8.03, -4.421, -13.952], [-4.021, -2.037, -13.984], [-5.451, -4.402, -13.048], [-9.463, -11.719, -13.045], [-9.468, -6.838, -12.705], [-5.45, -9.273, -12.706], [-1.398, -2.033, -12.626], [-6.894, -11.658, -12.671], [-2.881, -4.455, -12.67], [-6.694, -2.037, -12.617], [-6.677, -6.731, -12.587], [-10.692, -9.384, -12.587], [-4.004, -7.287, -11.38], [-8.02, -8.818, -11.379], [-4.303, -11.596, -11.293], [-8.324, -4.507, -11.294], [-3.893, -2.053, -11.314], [-2.154, -6.041, -10.075], [-6.134, -10.004, -10.075], [-6.076, -6.079, -10.033], [-10.063, -9.981, -10.03], [-6.065, -2.011, -10.013], [-1.796, -2.005, -9.967], [-5.976, -4.037, -8.602], [-9.977, -12.027, -8.6], [-10.062, -8.026, -8.506], [-2.03, 0.018, -8.562], [-2.042, -4.026, -8.558], [-6.055, -8.024, -8.498], [-12.016, -12.003, -7.157], [-8.011, -4.055, -7.157], [-4.036, -8.021, -7.079], [-8.024, -12.038, -7.097], [-4.022, -4.019, -7.097], [-8.052, -8.032, -7.074], [-8.021, -6.015, -5.675], [-8.029, -2.009, -5.728], [-4.021, -6.014, -5.671], [-4.015, -2.009, -5.681], [-8.036, -10.042, -5.671], [-4.007, -10.039, -5.678], [-6.02, -10.033, -4.257], [-6.02, -6.02, -4.257], [-10.033, -10.033, -4.257], [-2.007, -6.02, -4.257], [-2.007, -2.007, -4.257], [-6.02, -2.007, -4.257], [-6.02, -8.027, -2.838], [-6.02, -4.013, -2.838], [-10.033, -8.027, -2.838], [-2.007, -4.013, -2.838], [-2.007, 0.0, -2.838], [-6.02, 0.0, -2.838], [-4.013, -12.04, -1.419], [-4.013, -8.027, -1.419], [-8.027, -12.04, -1.419], [-8.027, -8.027, -1.419], [-8.027, -4.013, -1.419], [-4.013, -4.013, -1.419], [-4.013, -10.033, 0.0], [-4.013, -6.02, 0.0], [-8.027, -10.033, 0.0], [-8.027, -6.02, 0.0], [-8.027, -2.007, 0.0], [-4.013, -2.007, 0.0], [-6.02, -2.007, 1.419], [-10.033, -10.033, 1.419], [-2.007, -2.007, 1.419], [-6.02, -10.033, 1.419], [-6.02, -6.02, 1.419], [-2.007, -6.02, 1.419], [-6.02, 0.0, 2.838], [-10.033, -8.027, 2.838], [-2.007, 0.0, 2.838], [-6.02, -8.027, 2.838], [-6.02, -4.013, 2.838], [-2.007, -4.013, 2.838], [-4.013, -4.013, 4.257], [-8.027, -12.04, 4.257], [-8.027, -4.013, 4.257], [-4.013, -12.04, 4.257], [-4.013, -8.027, 4.257], [-8.027, -8.027, 4.257], [-4.028, -1.992, 5.712], [-8.031, -10.042, 5.663], [-8.027, -2.006, 5.685], [-4.002, -10.031, 5.689], [-4.025, -6.054, 5.718], [-8.031, -6.026, 5.636], [-6.099, -6.034, 7.121], [-6.035, -10.114, 7.087], [-9.978, -6.032, 7.104], [-1.995, -1.973, 7.132], [-10.011, -10.065, 7.125], [-6.05, -1.988, 7.174], [-1.988, -4.021, 8.532], [-6.365, -8.13, 8.548], [-5.987, -4.039, 8.601], [-6.08, -12.041, 8.651], [-9.832, -8.055, 8.617], [-9.974, -12.038, 8.709], [-4.119, -7.713, 9.488], [-3.912, -5.346, 9.728], [-4.19, -1.75, 10.055], [-4.034, -11.339, 10.056], [-8.01, -4.391, 10.065], [-8.017, -9.46, 10.085], [-6.704, -6.603, 11.252], [-10.642, -9.03, 11.258], [-6.587, -11.655, 11.297], [-2.488, -3.855, 11.312], [-6.976, -1.759, 11.395], [-9.391, -6.534, 11.344], [-9.39, -11.493, 11.326], [-5.426, -4.043, 11.365], [-5.429, -9.103, 11.38], [-3.978, -6.555, 12.452], [-7.974, -9.004, 12.644], [-3.97, -11.416, 12.67], [-7.973, -4.165, 12.681], [-3.918, -1.76, 12.66], [-6.036, -5.577, 13.275], [-6.021, -7.594, 13.274], [-10.055, -7.952, 13.274], [-2.046, -5.173, 13.309], [-6.057, -0.781, 13.325], [-6.058, -2.728, 13.337], [-10.055, -10.053, 13.311], [-6.057, -10.432, 13.352], [-2.045, -0.321, 13.446], [-2.045, -3.199, 13.464], [-4.092, -8.976, 13.958], [-8.102, -6.582, 13.978], [-4.111, -4.19, 13.982], [-8.148, -1.767, 14.027], [-8.126, -11.406, 14.019], [-6.712, -8.989, 15.35], [-10.732, -11.401, 15.372], [-2.71, -1.773, 15.389], [-6.712, -4.178, 15.357], [-2.71, -6.59, 15.319], [-5.376, -6.59, 15.372], [-9.399, -8.987, 15.391], [-5.382, -11.388, 15.451], [-5.383, -1.769, 15.424], [-9.398, -4.201, 15.44], [-4.041, -8.997, 16.745], [-8.06, -11.405, 16.771], [-8.065, -1.768, 16.76], [-4.046, -4.182, 16.756], [-8.052, -6.594, 16.742], [-6.052, -7.803, 17.434], [-10.072, -10.188, 17.436], [-2.049, -0.579, 17.458], [-6.058, -2.967, 17.455], [-2.054, -5.418, 17.425], [-6.058, -10.163, 17.454], [-6.062, -0.582, 17.454], [-2.05, -2.964, 17.452], [-6.053, -5.394, 17.434], [-10.075, -7.784, 17.417], [-8.065, -8.992, 18.103], [-4.045, -11.4, 18.146], [-4.046, -1.777, 18.15], [-8.065, -4.183, 18.106], [-4.05, -6.596, 18.114], [-6.718, -11.398, 19.532], [-6.722, -1.773, 19.545], [-2.707, -4.182, 19.515], [-6.716, -6.59, 19.536], [-10.734, -8.994, 19.513], [-5.384, -8.99, 19.494], [-9.399, -11.412, 19.466], [-1.369, -1.765, 19.474], [-5.386, -4.188, 19.486], [-9.39, -6.591, 19.422]]}}, {"contact_face": "(110)", "contact_strains_percent": [1.5, -4.3], "area_angstrom2": 96.6, "formula": "B30Ge99Ta66", "electron_barrier_eV": 0.57, "hole_barrier_eV": 0.08, "interface_energy_J_per_m2": 1.3, "rough_electron_barriers_at_the_semiconductors_upper_and_lower_faces_from_the_field_in_its_middle_eV": [0.46, 0.69], "k_mesh": [4, 2, 1], "largest_force_eV_per_angstrom": 0.067, "relaxation_settled": true, "thickest_mixed_layer_angstrom": 0.5, "contact_atoms": 96, "contact_atoms_over_3.6_angstrom_from_the_semiconductors": 59, "structure_from_the_learned_potential": {"lattice_angstrom": [[-8.027, 0.0, 0.0], [-4.013, -12.04, 0.0], [2.094, 5.767, 36.292]], "species": ["Ta", "Ta", "Ta", "Ta", "Ta", "B", "B", "B", "B", "B", "B", "B", "B", "B", "B", "Ta", "Ta", "Ta", "Ta", "Ta", "Ge", "Ge", "Ge", "Ta", "Ta", "Ta", "Ta", "Ta", "Ta", "Ta", "Ge", "Ge", "Ge", "Ge", "Ge", "Ge", "Ge", "Ge", "Ge", "Ge", "Ge", "Ge", "Ge", "Ge", "Ge", "Ge", "Ge", "Ge", "Ge", "Ge", "Ge", "Ge", "Ge", "Ge", "Ge", "Ge", "Ge", "Ge", "Ge", "Ge", "Ge", "Ge", "Ge", "Ge", "Ge", "Ge", "Ge", "Ge", "Ge", "Ge", "Ge", "Ge", "Ge", "Ge", "Ge", "Ge", "Ge", "Ge", "Ge", "Ge", "Ge", "Ge", "Ge", "Ge", "Ge", "Ge", "Ge", "Ge", "Ge", "Ge", "Ge", "Ge", "Ge", "Ge", "Ge", "Ge", "Ge", "Ge", "Ge", "Ge", "Ge", "Ge", "Ge", "Ge", "Ge", "Ge", "Ge", "Ge", "Ge", "Ge", "Ge", "Ge", "Ge", "Ge", "Ge", "Ge", "Ge", "Ge", "Ge", "Ge", "Ge", "Ge", "Ge", "Ge", "Ge", "Ta", "Ta", "Ta", "Ta", "Ta", "Ta", "Ta", "Ta", "Ta", "Ge", "Ta", "Ta", "Ta", "Ta", "Ta", "B", "B", "B", "B", "B", "B", "B", "B", "B", "B", "Ta", "Ta", "Ta", "Ta", "Ta", "Ta", "Ta", "Ta", "Ta", "Ta", "Ta", "Ta", "Ta", "Ta", "Ta", "Ta", "Ta", "Ta", "Ta", "Ta", "B", "B", "B", "B", "B", "B", "B", "B", "B", "B", "Ta", "Ta", "Ta", "Ta", "Ta", "Ta", "Ta", "Ta", "Ta", "Ta", "Ta", "Ta", "Ta", "Ta", "Ta"], "cartesian_positions_angstrom": [[-2.093, -0.762, -15.448], [-2.115, -5.542, -15.423], [-6.099, -3.058, -15.389], [-10.104, -10.31, -15.361], [-6.1, -7.887, -15.35], [-7.994, -4.42, -14.883], [-6.314, -10.212, -14.776], [-6.236, -5.465, -14.789], [-3.914, -11.707, -14.78], [-2.329, -3.014, -14.779], [-6.307, -0.603, -14.673], [-10.314, -7.836, -14.643], [-3.951, -2.067, -14.667], [-7.932, -9.293, -14.649], [-3.953, -6.869, -14.62], [-8.142, -11.669, -13.962], [-4.156, -9.24, -13.929], [-4.145, -4.381, -13.936], [-8.147, -6.768, -13.916], [-8.16, -1.997, -13.893], [-5.481, -11.598, -13.123], [-1.444, -4.28, -13.111], [-6.807, -4.313, -12.966], [-9.442, -9.165, -12.716], [-5.539, -6.657, -12.672], [-10.881, -11.505, -12.664], [-5.498, -1.971, -12.659], [-2.678, -6.624, -12.598], [-2.696, -1.965, -12.62], [-6.67, -9.29, -12.59], [-8.238, -11.584, -11.327], [-3.997, -8.8, -11.309], [-8.06, -7.313, -11.267], [-4.078, -4.493, -11.264], [-8.052, -1.295, -11.221], [-10.069, -10.112, -10.072], [-6.074, -6.064, -10.043], [-9.971, -6.096, -10.023], [-5.942, -9.818, -10.011], [-5.948, -2.06, -10.001], [-2.108, -1.947, -9.988], [-6.004, -11.938, -8.608], [-1.923, -4.017, -8.607], [-6.106, -4.044, -8.571], [-10.025, -8.078, -8.516], [-6.051, -0.05, -8.544], [-5.983, -7.956, -8.436], [-4.006, -4.041, -7.207], [-8.017, -11.993, -7.152], [-4.042, -12.038, -7.117], [-8.023, -8.028, -7.079], [-8.039, -4.008, -7.071], [-3.978, -8.031, -7.057], [-8.035, -6.018, -5.667], [-8.03, -1.993, -5.673], [-4.0, -5.998, -5.686], [-4.007, -2.01, -5.741], [-8.025, -10.034, -5.671], [-4.012, -10.051, -5.67], [-6.02, -10.033, -4.257], [-6.02, -6.02, -4.257], [-10.033, -10.033, -4.257], [-2.007, -6.02, -4.257], [-2.007, -2.007, -4.257], [-6.02, -2.007, -4.257], [-6.02, -8.027, -2.838], [-6.02, -4.013, -2.838], [-10.033, -8.027, -2.838], [-2.007, -4.013, -2.838], [-2.007, 0.0, -2.838], [-6.02, 0.0, -2.838], [-4.013, -12.04, -1.419], [-4.013, -8.027, -1.419], [-8.027, -12.04, -1.419], [-8.027, -8.027, -1.419], [-8.027, -4.013, -1.419], [-4.013, -4.013, -1.419], [-4.013, -10.033, 0.0], [-4.013, -6.02, 0.0], [-8.027, -10.033, 0.0], [-8.027, -6.02, 0.0], [-8.027, -2.007, 0.0], [-4.013, -2.007, 0.0], [-6.02, -2.007, 1.419], [-10.033, -10.033, 1.419], [-2.007, -2.007, 1.419], [-6.02, -10.033, 1.419], [-6.02, -6.02, 1.419], [-2.007, -6.02, 1.419], [-6.02, 0.0, 2.838], [-10.033, -8.027, 2.838], [-2.007, 0.0, 2.838], [-6.02, -8.027, 2.838], [-6.02, -4.013, 2.838], [-2.007, -4.013, 2.838], [-4.013, -4.013, 4.257], [-8.027, -12.04, 4.257], [-8.027, -4.013, 4.257], [-4.013, -12.04, 4.257], [-4.013, -8.027, 4.257], [-8.027, -8.027, 4.257], [-3.997, -2.019, 5.73], [-8.035, -10.01, 5.709], [-8.035, -2.013, 5.686], [-4.032, -10.032, 5.629], [-4.032, -6.014, 5.656], [-8.01, -6.035, 5.709], [-10.114, -10.022, 7.078], [-2.043, -6.016, 7.074], [-5.97, -10.016, 7.109], [-6.047, -2.018, 7.144], [-5.986, -5.972, 7.144], [-1.966, -2.08, 7.172], [-1.976, -0.002, 8.563], [-10.394, -7.98, 8.567], [-5.992, 0.028, 8.581], [-2.075, -4.104, 8.628], [-5.764, -7.97, 8.633], [-5.911, -3.95, 8.696], [-8.112, -8.231, 9.468], [-8.021, -10.62, 9.596], [-8.008, -4.829, 9.882], [-3.972, -11.378, 9.919], [-4.18, -2.202, 9.962], [-4.008, -6.643, 10.025], [-10.698, -9.36, 11.219], [-2.568, 0.041, 11.255], [-2.629, -4.454, 11.258], [-6.815, -2.178, 11.296], [-6.651, -6.949, 11.265], [-5.367, -9.414, 11.331], [-5.384, -4.516, 11.348], [-9.409, -11.916, 11.38], [-9.416, -6.925, 11.403], [-1.362, -2.218, 11.789], [-8.054, -9.475, 12.374], [-4.066, -11.918, 12.558], [-8.09, -4.629, 12.568], [-4.054, -2.272, 12.619], [-4.055, -7.067, 12.597], [-3.839, -9.547, 13.259], [-10.217, -10.503, 13.262], [-7.854, -11.966, 13.29], [-7.865, -7.119, 13.279], [-6.223, -8.086, 13.285], [-6.231, -3.26, 13.328], [-3.86, -4.712, 13.309], [-2.21, -5.657, 13.32], [-7.843, -2.314, 13.436], [-2.213, -0.848, 13.44], [-6.024, -10.55, 13.956], [-9.995, -8.176, 13.962], [-6.025, -5.738, 13.992], [-6.012, -0.93, 14.009], [-2.02, -3.397, 14.114], [-3.385, -5.822, 15.413], [-7.394, -3.417, 15.451], [-3.391, -0.998, 15.439], [-11.405, -10.632, 15.379], [-7.396, -8.229, 15.378], [-4.695, -3.403, 15.37], [-0.682, -0.992, 15.378], [-8.704, -10.623, 15.318], [-4.694, -8.221, 15.332], [-8.706, -5.818, 15.352], [-2.026, -3.405, 16.809], [-6.037, -0.997, 16.766], [-6.043, -10.622, 16.737], [-10.05, -8.226, 16.739], [-6.043, -5.807, 16.755], [-2.011, -5.815, 17.454], [-6.034, -3.393, 17.473], [-2.019, -0.991, 17.466], [-10.041, -10.623, 17.431], [-6.051, -8.203, 17.433], [-4.042, -4.592, 17.47], [-8.043, -2.193, 17.487], [-8.052, -11.807, 17.451], [-4.034, -9.416, 17.433], [-8.034, -7.016, 17.448], [-4.033, -7.016, 18.122], [-8.039, -4.617, 18.168], [-4.037, -2.192, 18.171], [-4.034, -11.827, 18.131], [-8.047, -9.422, 18.137], [-9.394, -7.036, 19.485], [-5.395, -4.61, 19.499], [-1.377, -2.202, 19.542], [-9.394, -11.843, 19.473], [-5.401, -9.429, 19.484], [-2.69, -4.618, 19.574], [-6.704, -2.196, 19.589], [-6.691, -11.828, 19.54], [-10.728, -9.428, 19.53], [-6.702, -7.015, 19.561]]}, "structure_relaxed_in_r2scan": {"lattice_angstrom": [[-8.027, 0.0, 0.0], [-4.013, -12.04, 0.0], [2.067, 5.589, 36.316]], "species": ["Ta", "Ta", "Ta", "Ta", "Ta", "B", "B", "B", "B", "B", "B", "B", "B", "B", "B", "Ta", "Ta", "Ta", "Ta", "Ta", "Ge", "Ge", "Ge", "Ta", "Ta", "Ta", "Ta", "Ta", "Ta", "Ta", "Ge", "Ge", "Ge", "Ge", "Ge", "Ge", "Ge", "Ge", "Ge", "Ge", "Ge", "Ge", "Ge", "Ge", "Ge", "Ge", "Ge", "Ge", "Ge", "Ge", "Ge", "Ge", "Ge", "Ge", "Ge", "Ge", "Ge", "Ge", "Ge", "Ge", "Ge", "Ge", "Ge", "Ge", "Ge", "Ge", "Ge", "Ge", "Ge", "Ge", "Ge", "Ge", "Ge", "Ge", "Ge", "Ge", "Ge", "Ge", "Ge", "Ge", "Ge", "Ge", "Ge", "Ge", "Ge", "Ge", "Ge", "Ge", "Ge", "Ge", "Ge", "Ge", "Ge", "Ge", "Ge", "Ge", "Ge", "Ge", "Ge", "Ge", "Ge", "Ge", "Ge", "Ge", "Ge", "Ge", "Ge", "Ge", "Ge", "Ge", "Ge", "Ge", "Ge", "Ge", "Ge", "Ge", "Ge", "Ge", "Ge", "Ge", "Ge", "Ge", "Ge", "Ge", "Ge", "Ta", "Ta", "Ta", "Ta", "Ta", "Ta", "Ta", "Ta", "Ta", "Ge", "Ta", "Ta", "Ta", "Ta", "Ta", "B", "B", "B", "B", "B", "B", "B", "B", "B", "B", "Ta", "Ta", "Ta", "Ta", "Ta", "Ta", "Ta", "Ta", "Ta", "Ta", "Ta", "Ta", "Ta", "Ta", "Ta", "Ta", "Ta", "Ta", "Ta", "Ta", "B", "B", "B", "B", "B", "B", "B", "B", "B", "B", "Ta", "Ta", "Ta", "Ta", "Ta", "Ta", "Ta", "Ta", "Ta", "Ta", "Ta", "Ta", "Ta", "Ta", "Ta"], "cartesian_positions_angstrom": [[-2.101, -0.698, -15.454], [-2.111, -5.45, -15.43], [-6.085, -2.99, -15.4], [-10.091, -10.244, -15.368], [-6.089, -7.824, -15.352], [-7.996, -4.333, -14.897], [-6.297, -10.156, -14.779], [-6.214, -5.396, -14.796], [-3.932, -11.637, -14.79], [-2.292, -2.966, -14.779], [-6.281, -0.554, -14.688], [-10.271, -7.777, -14.658], [-3.973, -1.978, -14.686], [-7.959, -9.195, -14.661], [-3.972, -6.77, -14.638], [-8.135, -11.596, -13.975], [-4.149, -9.174, -13.979], [-4.139, -4.307, -13.98], [-8.149, -6.703, -13.959], [-8.152, -1.943, -13.931], [-5.505, -11.584, -13.038], [-1.49, -4.243, -12.996], [-6.744, -4.213, -12.934], [-9.451, -9.131, -12.717], [-5.549, -6.586, -12.668], [-10.907, -11.44, -12.68], [-5.5, -1.853, -12.658], [-2.675, -6.579, -12.596], [-2.703, -1.914, -12.617], [-6.66, -9.225, -12.602], [-8.252, -11.492, -11.303], [-4.026, -8.591, -11.357], [-8.066, -7.243, -11.302], [-4.035, -4.39, -11.24], [-8.007, -1.243, -11.198], [-10.223, -10.057, -10.089], [-6.077, -6.089, -10.022], [-10.029, -6.058, -10.008], [-6.022, -9.91, -10.039], [-5.912, -2.065, -10.0], [-2.078, -1.965, -10.007], [-5.98, -11.973, -8.597], [-1.908, -4.003, -8.591], [-6.076, -4.058, -8.573], [-10.061, -8.049, -8.522], [-6.036, -0.032, -8.568], [-6.029, -8.017, -8.463], [-3.993, -4.037, -7.19], [-8.01, -11.994, -7.148], [-4.014, -12.041, -7.106], [-8.053, -8.029, -7.077], [-8.016, -4.01, -7.063], [-4.016, -8.041, -7.062], [-8.036, -6.022, -5.668], [-8.028, -1.996, -5.672], [-4.003, -6.004, -5.689], [-4.01, -2.008, -5.734], [-8.027, -10.035, -5.672], [-4.014, -10.05, -5.668], [-6.02, -10.033, -4.257], [-6.02, -6.02, -4.257], [-10.033, -10.033, -4.257], [-2.007, -6.02, -4.257], [-2.007, -2.007, -4.257], [-6.02, -2.007, -4.257], [-6.02, -8.027, -2.838], [-6.02, -4.013, -2.838], [-10.033, -8.027, -2.838], [-2.007, -4.013, -2.838], [-2.007, 0.0, -2.838], [-6.02, 0.0, -2.838], [-4.013, -12.04, -1.419], [-4.013, -8.027, -1.419], [-8.027, -12.04, -1.419], [-8.027, -8.027, -1.419], [-8.027, -4.013, -1.419], [-4.013, -4.013, -1.419], [-4.013, -10.033, 0.0], [-4.013, -6.02, 0.0], [-8.027, -10.033, 0.0], [-8.027, -6.02, 0.0], [-8.027, -2.007, 0.0], [-4.013, -2.007, 0.0], [-6.02, -2.007, 1.419], [-10.033, -10.033, 1.419], [-2.007, -2.007, 1.419], [-6.02, -10.033, 1.419], [-6.02, -6.02, 1.419], [-2.007, -6.02, 1.419], [-6.02, 0.0, 2.838], [-10.033, -8.027, 2.838], [-2.007, 0.0, 2.838], [-6.02, -8.027, 2.838], [-6.02, -4.013, 2.838], [-2.007, -4.013, 2.838], [-4.013, -4.013, 4.257], [-8.027, -12.04, 4.257], [-8.027, -4.013, 4.257], [-4.013, -12.04, 4.257], [-4.013, -8.027, 4.257], [-8.027, -8.027, 4.257], [-4.004, -2.023, 5.719], [-8.024, -10.006, 5.71], [-8.028, -2.011, 5.678], [-4.015, -10.037, 5.646], [-4.025, -6.008, 5.653], [-8.023, -6.018, 5.693], [-10.088, -10.042, 7.113], [-2.04, -5.96, 7.081], [-5.966, -10.036, 7.119], [-6.047, -2.012, 7.148], [-5.995, -5.954, 7.119], [-1.971, -2.069, 7.155], [-2.03, -0.024, 8.555], [-10.365, -7.959, 8.528], [-6.029, 0.001, 8.615], [-2.054, -4.061, 8.667], [-5.788, -7.968, 8.58], [-6.003, -3.968, 8.712], [-8.1, -8.269, 9.393], [-8.049, -10.619, 9.749], [-7.99, -4.964, 9.991], [-4.019, -11.45, 9.98], [-4.158, -2.342, 9.967], [-4.009, -6.673, 10.093], [-10.692, -9.496, 11.275], [-2.57, -0.071, 11.258], [-2.646, -4.59, 11.278], [-6.874, -2.328, 11.348], [-6.648, -7.067, 11.295], [-5.387, -9.527, 11.387], [-5.398, -4.622, 11.377], [-9.442, -12.064, 11.388], [-9.447, -7.066, 11.406], [-1.406, -2.347, 11.802], [-8.07, -9.591, 12.5], [-4.073, -12.018, 12.618], [-8.107, -4.738, 12.649], [-4.086, -2.379, 12.658], [-4.074, -7.187, 12.655], [-3.882, -9.643, 13.298], [-10.216, -10.637, 13.312], [-7.898, -12.068, 13.316], [-7.901, -7.221, 13.296], [-6.215, -8.22, 13.318], [-6.233, -3.383, 13.368], [-3.906, -4.82, 13.342], [-2.212, -5.794, 13.358], [-7.878, -2.41, 13.485], [-2.225, -0.978, 13.47], [-6.042, -10.668, 13.989], [-10.021, -8.278, 14.006], [-6.035, -5.862, 14.04], [-6.026, -1.054, 14.05], [-2.05, -3.509, 14.142], [-3.394, -5.915, 15.454], [-7.403, -3.512, 15.497], [-3.403, -1.097, 15.481], [-11.419, -10.73, 15.427], [-7.41, -8.328, 15.41], [-4.722, -3.517, 15.375], [-0.703, -1.104, 15.406], [-8.727, -10.735, 15.325], [-4.715, -8.332, 15.339], [-8.724, -5.932, 15.356], [-2.064, -3.544, 16.836], [-6.079, -1.134, 16.798], [-6.082, -10.769, 16.772], [-10.088, -8.361, 16.775], [-6.079, -5.942, 16.791], [-1.934, -5.993, 17.466], [-5.955, -3.573, 17.49], [-1.937, -1.176, 17.491], [-9.957, -10.805, 17.44], [-5.966, -8.384, 17.446], [-4.167, -4.635, 17.488], [-8.172, -2.233, 17.507], [-8.18, -11.848, 17.453], [-4.167, -9.454, 17.447], [-8.156, -7.061, 17.458], [-4.039, -7.095, 18.14], [-8.054, -4.698, 18.178], [-4.047, -2.269, 18.182], [-4.037, -11.9, 18.148], [-8.056, -9.504, 18.148], [-9.408, -7.14, 19.509], [-5.416, -4.71, 19.541], [-1.393, -2.305, 19.58], [-9.408, -11.946, 19.502], [-5.42, -9.535, 19.516], [-2.71, -4.726, 19.556], [-6.733, -2.304, 19.58], [-6.716, -11.949, 19.536], [-10.75, -9.534, 19.508], [-6.725, -7.127, 19.572]]}}, {"contact_face": "(001)", "contact_strains_percent": [-1.9, -1.9], "area_angstrom2": 64.4, "formula": "B20Ge67Ta48", "electron_barrier_eV": 0.79, "hole_barrier_eV": -0.13, "interface_energy_J_per_m2": 1.36, "rough_electron_barriers_at_the_semiconductors_upper_and_lower_faces_from_the_field_in_its_middle_eV": [0.98, 0.59], "k_mesh": [4, 4, 1], "largest_force_eV_per_angstrom": 0.076, "relaxation_settled": true, "thickest_mixed_layer_angstrom": 0.0, "contact_atoms": 68, "contact_atoms_over_3.6_angstrom_from_the_semiconductors": 44, "structure_from_the_learned_potential": {"lattice_angstrom": [[8.027, 0.0, 0.0], [0.0, 8.027, 0.0], [1.992, -1.877, 37.931]], "species": ["Ta", "Ta", "Ta", "Ta", "Ta", "Ta", "Ta", "Ta", "B", "B", "B", "B", "Ta", "Ta", "Ta", "Ta", "Ta", "Ta", "Ta", "Ta", "Ge", "Ge", "Ge", "Ge", "Ge", "Ge", "Ge", "Ge", "Ge", "Ge", "Ge", "Ge", "Ge", "Ge", "Ge", "Ge", "Ge", "Ge", "Ge", "Ge", "Ge", "Ge", "Ge", "Ge", "Ge", "Ge", "Ge", "Ge", "Ge", "Ge", "Ge", "Ge", "Ge", "Ge", "Ge", "Ge", "Ge", "Ge", "Ge", "Ge", "Ge", "Ge", "Ge", "Ge", "Ge", "Ge", "Ge", "Ge", "Ge", "Ge", "Ge", "Ge", "Ge", "Ge", "Ge", "Ge", "Ge", "Ge", "Ge", "Ge", "Ge", "Ge", "Ge", "Ge", "Ge", "Ge", "Ge", "Ta", "Ta", "Ta", "Ta", "Ta", "Ta", "Ta", "Ta", "B", "B", "B", "B", "Ta", "Ta", "Ta", "Ta", "Ta", "Ta", "Ta", "Ta", "B", "B", "B", "B", "Ta", "Ta", "Ta", "Ta", "Ta", "Ta", "Ta", "Ta", "B", "B", "B", "B", "Ta", "Ta", "Ta", "Ta", "Ta", "Ta", "Ta", "Ta", "B", "B", "B", "B"], "cartesian_positions_angstrom": [[0.452, 1.786, -16.859], [5.794, 0.445, -16.854], [1.788, 4.462, -16.852], [5.8, 3.127, -16.849], [7.14, 5.799, -16.849], [3.13, 1.784, -16.85], [4.458, 5.798, -16.849], [1.79, 7.141, -16.844], [7.805, 3.798, -15.639], [7.807, 7.799, -15.643], [3.799, 3.786, -15.626], [3.785, 7.801, -15.619], [7.167, 1.792, -14.414], [1.797, 3.144, -14.397], [5.804, 7.179, -14.384], [0.425, 5.807, -14.373], [4.428, 1.78, -14.373], [3.162, 5.789, -14.369], [5.809, 4.428, -14.37], [1.777, 0.423, -14.362], [8.024, 3.771, -12.539], [7.791, 8.034, -12.513], [3.804, 3.94, -12.473], [3.962, 7.815, -12.472], [6.55, 5.848, -12.208], [5.872, 2.491, -12.179], [1.831, 6.539, -12.16], [2.504, 1.842, -12.123], [1.298, 1.996, -9.921], [6.745, 2.008, -9.91], [1.3, 6.067, -9.786], [6.797, 5.977, -9.782], [6.065, 8.032, -8.611], [1.968, 3.998, -8.611], [6.158, 3.966, -8.518], [1.881, 0.049, -8.504], [4.037, 4.005, -7.225], [3.998, -0.0, -7.217], [0.066, 4.012, -7.018], [7.968, 0.022, -7.016], [4.015, 6.015, -5.742], [4.018, 2.006, -5.738], [-0.0, 6.029, -5.639], [-0.0, 2.017, -5.624], [6.02, 2.007, -4.257], [6.02, 6.02, -4.257], [2.007, 2.007, -4.257], [2.007, 6.02, -4.257], [6.02, 4.013, -2.838], [6.02, 8.027, -2.838], [2.007, 4.013, -2.838], [2.007, 8.027, -2.838], [0.0, 0.0, -1.419], [0.0, 4.013, -1.419], [4.013, 0.0, -1.419], [4.013, 4.013, -1.419], [0.0, 2.007, 0.0], [0.0, 6.02, 0.0], [4.013, 2.007, 0.0], [4.013, 6.02, 0.0], [2.007, 6.02, 1.419], [2.007, 2.007, 1.419], [6.02, 6.02, 1.419], [6.02, 2.007, 1.419], [2.007, 8.027, 2.838], [2.007, 4.013, 2.838], [6.02, 8.027, 2.838], [6.02, 4.013, 2.838], [4.013, 4.013, 4.257], [4.013, 0.0, 4.257], [8.027, 4.013, 4.257], [8.027, 0.0, 4.257], [4.031, 6.05, 5.695], [4.04, 1.975, 5.713], [8.015, 6.058, 5.72], [8.015, 1.961, 5.729], [2.017, 6.725, 6.988], [6.0, 6.736, 7.016], [2.021, 1.325, 7.006], [6.01, 1.275, 7.04], [7.883, 4.219, 8.826], [4.291, 3.925, 8.84], [0.275, 7.978, 9.034], [1.908, 5.948, 9.346], [5.811, 6.023, 9.381], [1.864, 1.965, 9.39], [5.832, 1.861, 9.42], [6.403, 3.926, 11.166], [3.795, 2.506, 11.176], [3.797, 5.336, 11.178], [7.798, 6.516, 11.19], [1.182, 3.928, 11.187], [2.393, 7.944, 11.2], [5.156, 7.939, 11.212], [7.795, 1.329, 11.22], [1.774, 5.928, 12.465], [1.774, 1.915, 12.476], [5.783, 5.918, 12.475], [5.779, 1.925, 12.487], [2.443, 3.924, 13.66], [5.117, 3.924, 13.659], [3.777, 6.598, 13.666], [1.104, 7.936, 13.669], [7.794, 5.265, 13.664], [6.454, 7.935, 13.668], [3.778, 1.248, 13.668], [7.792, 2.588, 13.669], [1.772, 5.928, 14.883], [5.784, 1.915, 14.872], [1.772, 1.916, 14.88], [5.784, 5.928, 14.877], [2.436, 7.936, 16.135], [6.448, 3.922, 16.132], [3.778, 2.582, 16.135], [7.79, 6.594, 16.136], [1.106, 3.923, 16.134], [5.12, 7.936, 16.136], [7.791, 1.251, 16.137], [3.78, 5.265, 16.135], [1.771, 1.915, 17.372], [5.785, 5.927, 17.378], [1.772, 5.928, 17.37], [5.786, 1.915, 17.379], [2.437, 3.922, 18.608], [6.451, 7.935, 18.608], [3.776, 6.594, 18.61], [7.792, 2.583, 18.61], [1.105, 7.936, 18.608], [5.118, 3.922, 18.61], [7.794, 5.262, 18.61], [3.778, 1.251, 18.61], [1.771, 5.927, 19.87], [5.785, 1.914, 19.856], [1.772, 1.915, 19.867], [5.784, 5.926, 19.852]]}, "structure_relaxed_in_r2scan": {"lattice_angstrom": [[8.027, 0.0, 0.0], [0.0, 8.027, 0.0], [2.105, -1.841, 37.887]], "species": ["Ta", "Ta", "Ta", "Ta", "Ta", "Ta", "Ta", "Ta", "B", "B", "B", "B", "Ta", "Ta", "Ta", "Ta", "Ta", "Ta", "Ta", "Ta", "Ge", "Ge", "Ge", "Ge", "Ge", "Ge", "Ge", "Ge", "Ge", "Ge", "Ge", "Ge", "Ge", "Ge", "Ge", "Ge", "Ge", "Ge", "Ge", "Ge", "Ge", "Ge", "Ge", "Ge", "Ge", "Ge", "Ge", "Ge", "Ge", "Ge", "Ge", "Ge", "Ge", "Ge", "Ge", "Ge", "Ge", "Ge", "Ge", "Ge", "Ge", "Ge", "Ge", "Ge", "Ge", "Ge", "Ge", "Ge", "Ge", "Ge", "Ge", "Ge", "Ge", "Ge", "Ge", "Ge", "Ge", "Ge", "Ge", "Ge", "Ge", "Ge", "Ge", "Ge", "Ge", "Ge", "Ge", "Ta", "Ta", "Ta", "Ta", "Ta", "Ta", "Ta", "Ta", "B", "B", "B", "B", "Ta", "Ta", "Ta", "Ta", "Ta", "Ta", "Ta", "Ta", "B", "B", "B", "B", "Ta", "Ta", "Ta", "Ta", "Ta", "Ta", "Ta", "Ta", "B", "B", "B", "B", "Ta", "Ta", "Ta", "Ta", "Ta", "Ta", "Ta", "Ta", "B", "B", "B", "B"], "cartesian_positions_angstrom": [[0.402, 1.877, -16.789], [5.719, 0.492, -16.811], [1.7, 4.5, -16.782], [5.8, 3.182, -16.79], [7.1, 5.811, -16.785], [3.094, 1.802, -16.816], [4.409, 5.889, -16.817], [1.78, 7.196, -16.805], [7.755, 3.853, -15.418], [7.767, 7.847, -15.693], [3.759, 3.84, -15.69], [3.742, 7.857, -15.507], [7.136, 1.773, -14.366], [1.85, 3.224, -14.33], [5.738, 7.241, -14.334], [0.391, 5.916, -14.339], [4.391, 1.817, -14.321], [3.136, 5.843, -14.339], [5.648, 4.474, -14.317], [1.76, 0.48, -14.336], [7.92, 3.83, -12.741], [7.787, 8.089, -12.442], [3.766, 4.138, -12.167], [4.046, 7.886, -12.17], [6.476, 5.933, -12.168], [5.778, 2.563, -12.149], [1.85, 6.614, -12.127], [2.534, 1.908, -12.078], [1.295, 1.979, -9.914], [6.751, 1.998, -9.919], [1.284, 6.026, -9.795], [6.789, 5.962, -9.758], [6.091, 8.026, -8.594], [1.949, 3.975, -8.594], [6.14, 3.949, -8.514], [1.883, 0.017, -8.525], [4.023, 4.005, -7.219], [4.002, 0.009, -7.227], [0.047, 4.005, -7.013], [7.992, 0.018, -7.008], [4.011, 6.023, -5.749], [4.012, 2.009, -5.739], [-0.0, 6.022, -5.639], [0.001, 2.011, -5.621], [6.02, 2.007, -4.257], [6.02, 6.02, -4.257], [2.007, 2.007, -4.257], [2.007, 6.02, -4.257], [6.02, 4.013, -2.838], [6.02, 8.027, -2.838], [2.007, 4.013, -2.838], [2.007, 8.027, -2.838], [0.0, 0.0, -1.419], [0.0, 4.013, -1.419], [4.013, 0.0, -1.419], [4.013, 4.013, -1.419], [0.0, 2.007, 0.0], [0.0, 6.02, 0.0], [4.013, 2.007, 0.0], [4.013, 6.02, 0.0], [2.007, 6.02, 1.419], [2.007, 2.007, 1.419], [6.02, 6.02, 1.419], [6.02, 2.007, 1.419], [2.007, 8.027, 2.838], [2.007, 4.013, 2.838], [6.02, 8.027, 2.838], [6.02, 4.013, 2.838], [4.013, 4.013, 4.257], [4.013, 0.0, 4.257], [8.027, 4.013, 4.257], [8.027, 0.0, 4.257], [4.045, 6.059, 5.708], [4.049, 1.968, 5.707], [8.033, 6.066, 5.727], [8.03, 1.962, 5.73], [2.03, 6.711, 7.01], [6.025, 6.75, 7.023], [2.033, 1.307, 6.997], [6.024, 1.282, 7.032], [7.968, 3.976, 8.886], [4.43, 4.003, 8.955], [0.339, 8.01, 9.101], [1.973, 6.009, 9.408], [5.862, 6.121, 9.399], [1.968, 2.013, 9.384], [5.864, 1.887, 9.425], [6.491, 4.019, 11.227], [3.846, 2.604, 11.231], [3.88, 5.438, 11.226], [7.839, 6.607, 11.266], [1.264, 3.998, 11.221], [2.466, 8.034, 11.235], [5.213, 8.016, 11.247], [7.861, 1.408, 11.262], [1.842, 6.012, 12.416], [1.841, 2.008, 12.591], [5.849, 6.005, 12.6], [5.847, 2.025, 12.431], [2.5, 4.046, 13.702], [5.181, 3.98, 13.707], [3.81, 6.683, 13.706], [1.167, 7.99, 13.704], [7.897, 5.349, 13.705], [6.521, 8.056, 13.712], [3.881, 1.334, 13.703], [7.827, 2.677, 13.704], [1.84, 6.018, 15.093], [5.857, 2.003, 15.08], [1.84, 2.003, 14.782], [5.854, 6.019, 14.787], [2.495, 8.064, 16.16], [6.518, 4.046, 16.159], [3.812, 2.66, 16.156], [7.824, 6.675, 16.161], [1.195, 3.971, 16.171], [5.198, 7.988, 16.168], [7.904, 1.347, 16.159], [3.886, 5.36, 16.167], [1.844, 2.003, 17.55], [5.856, 6.018, 17.548], [1.843, 6.017, 17.246], [5.857, 2.004, 17.249], [2.496, 4.047, 18.641], [6.513, 8.064, 18.621], [3.812, 6.676, 18.631], [7.829, 2.657, 18.63], [1.192, 7.987, 18.631], [5.196, 3.974, 18.621], [7.901, 5.356, 18.626], [3.888, 1.352, 18.625], [1.842, 6.016, 20.02], [5.855, 2.004, 20.017], [1.844, 2.001, 19.708], [5.856, 6.02, 19.683]]}}], "notes_on_the_results": {"notes": ["at hole barriers under 0.02 eV the Fermi level is inside r²SCAN's own valence band, whose holes may hold the barrier up", "the search could add or remove atoms at the chemical potentials given, as if from a reservoir, and the interface energy includes what that gained; had the two crystals been their only source, with pure elements left over, the same cells would give 1.65 J/m², or less if those elements reacted in turn"]}, "run_times": ["structure search with the learned potential PET-MAD, 5 runs (129 to 195 atoms): 766 to 1,610 s each on 16 vCPUs (AMD EPYC).", "r²SCAN relaxation in our DFT code, 3 runs (135 to 195 atoms): 515 to 1,120 s each on 16 vCPUs (AMD EPYC, Intel Xeon).", "r²SCAN single point in our DFT code (194 atoms): 634 s on 60 vCPUs (Intel Xeon).", "r²SCAN single point in our DFT code (195 atoms): 158 s on 60 vCPUs (AMD EPYC).", "r²SCAN single point in our DFT code (135 atoms): 219 s on 16 vCPUs (AMD EPYC)."]}